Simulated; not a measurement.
{"formula": "In3SnBi", "space_group": "C2/m", "property": "electric field gradients and quadrupole couplings", "method": {"name": "r²SCAN+rVV10", "program": "our DFT code", "known_error": "In our tests on 74 crystals, 83 quadrupole couplings of various elements lay typically 10% from the measured ones, and within 25% four times in five, though small ones can be far off."}, "notes": ["The gradients are for atoms at rest. Vzz is the tensor's principal value of largest size. A coupling is the size of eQVzz/h, for the isotope's tabulated quadrupole moment Q (Stone, IAEA, INDC(NDS)-0833, 2021, and for Bi arXiv:2503.19488). A site's number counts its element's sites in the structure's order. The gradients are calculated with harder PAW data than usual, which can change the gradients at elements other than Bi by about a tenth.", "Spin–orbit coupling is left out, which can move the gradients at and beside In, Sn and Bi. In our tests it moved some heavy elements' by next to nothing, and Bi's in Bi₂Se₃ by over half."], "caution": "Some of these results are doubtful; see the notes after them.", "values": {"sites": {"In1": {"Vzz_1e21_V_per_m2": -5.94, "asymmetry": 0.26, "isotope": "115In", "quadrupole_coupling_size_MHz": 111, "highest_NQR_line_MHz": 18.4}, "In2": {"Vzz_1e21_V_per_m2": -7.09, "asymmetry": 0.48, "isotope": "115In", "quadrupole_coupling_size_MHz": 132, "highest_NQR_line_MHz": 21.6}, "In3": {"Vzz_1e21_V_per_m2": -5.9, "asymmetry": 0.7, "isotope": "115In", "quadrupole_coupling_size_MHz": 110, "highest_NQR_line_MHz": 17.6}, "Sn": {"Vzz_1e21_V_per_m2": -1.27, "asymmetry": 0.65}, "Bi": {"Vzz_1e21_V_per_m2": -9.38, "asymmetry": 0.89, "Vzz_axis": "towards a neighbouring In", "isotope": "209Bi", "quadrupole_coupling_size_MHz": 95.8, "highest_NQR_line_MHz": 14.9}}}, "structure": {"cell": {"a": 12.687, "b": 4.212, "c": 10.714, "beta": 100.78}, "sites": [["In", "4i", 0.1275, 0, 0.0074], ["In", "4i", 0.2705, 0, 0.7973], ["In", "4i", 0.3198, 0, 0.3987], ["Sn", "4i", 0.0788, 0, 0.41], ["Bi", "4i", 0.4816, 0, 0.2054]], "relaxed_in": "r²SCAN+rVV10", "starting_structure": "a calculated one from the Alexandria database"}, "ground_state": {"method": "r²SCAN+rVV10", "program": "our DFT code", "energy_above_hull_meV_per_atom": 55, "magnetic_order": "none"}, "repeats": [{"of": "a calculation of field gradients", "report": ["Electric field gradients at Bi, by VASP in r²SCAN+rVV10, for the crystal at rest. Vzz is the tensor's principal value of largest size, in 10²¹ V/m², and η its asymmetry. C_Q is the size of eQVzz/h, for ²⁰⁹Bi, which has spin 9/2 and Q = −422 mb. Every atom is held where it was in our DFT code's calculation of the field gradients.", "Bi: Vzz = −8.68 towards a neighbouring In and η = 0.83, so ²⁰⁹Bi has C_Q = 88.5 MHz and its highest NQR line at 13.9 MHz. A coarser mesh of k-points changes it by 6%.", "Vzz at other sites: In1 −5.19, In2 −6.23, In3 −5.19, Sn −1.03.", "Spin–orbit coupling is left out, which can move the gradients at and beside In, Sn and Bi.", "In our tests in r²SCAN, gradients of over 10²¹ V/m² differed between the two codes by 2.5% in the median, and by 14% or more at one site in ten. At Bi, our DFT code's come from harder PAW data than its usual ones.", "The number of sites follows from the structure, which the repeat holds, so it isn't checked."]}], "notes_on_the_results": {"notes": ["At Bi, a coarser mesh of k-points changes the gradient by 6%.", "By Löwdin's projections, Bi's p orbital along the axis of Vzz holds 1.04 electrons, and the two across it 1.02 each on average. These counts move charge from anions to cations, so they compare only between sites with like neighbours, and to about 0.03 electron. In our tests an imbalance of under 0.2 electron followed the gradient poorly.", "At In1, In2, In3 and Sn, a coarser mesh of k-points may change the gradient by up to a quarter, or by 0.04 × 10²¹ V/m² where it is small.", "Where the asymmetry is near 1, Vzz's sign and axis say little.", "The remaining notes are on the crystal's structure and ground state.", "The crystal's relaxation moved far from the starting structure."]}, "run_times": {"this_property": ["Our DFT code, r²SCAN+rVV10 single point with electric field gradients, 2 runs (10 atoms, 800 eV cutoff): 49 s (675 k-points) and 3.0 min (1,600 k-points) on 16 vCPUs (AMD EPYC).", "Our DFT code, r²SCAN+rVV10 single point (10 atoms, 400 k-points): 20 s on 16 vCPUs (AMD EPYC).", "Together these used 67 vCPU-minutes."]}}